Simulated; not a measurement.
{"formula": "RhF3", "space_group": "Pnma", "property": "orbital make-up of the electronic states", "method": {"name": "r²SCAN, with Löwdin's projections of the states", "program": "our DFT code", "known_error": "In our tests on 61 crystals, our DFT code and VASP agreed within 0.05 eV on a centre and 1 point on a share nine times in ten, but another choice of orbitals often changes a share by 10 to 60% of itself, and typically moves a centre by 0.1 eV, or by 0.3 for an early metal's d and 0.7 for a metal's p."}, "notes": ["Our DFT code projects the states on free atoms' orbitals, made orthogonal by Löwdin's method, and our own script averages over energy, so counts and shares are approximate.", "A shell's centre is the mean energy of the middle 80% of its filled states, over all its element's atoms, and its marks are the means around their 10% and 90% points. Its count includes its share of the bonds, so a formally empty shell has one too.", "What a shell has below the lowest energy that is counted, as in the 2s bands of N, O and F, is left out, so its count can be short.", "Energies are from the valence-band top, and states are counted down to −12 eV. A shell may have gaps between its marks, so its centre is a mean and needn't be a level. Weight in a distant band can pull a mark far out, and the centre too.", "The shares of the highest filled and the lowest empty state are means over any states that are degenerate with them. Those within 0.3 eV can differ, since a flatter band nearby can outweigh that state.", "The rest of the states lies in shells that aren't named, such as most elements' outer s, or in no orbital, as between the atoms. Most metals' empty p shells aren't projected on, so their neighbours' counts and shares take in part of that weight.", "The remaining notes are on the crystal's structure and ground state.", "In our tests on compounds of Rh, Ir, Pd, Pt or Au with oxygen or a halogen, the gap in r²SCAN was typically 30 to 50% narrower than HSE06's, which may itself be too wide."], "structure": {"cell": {"a": 5.337, "b": 7.332, "c": 4.942}, "sites": [["Rh", "4a", 0, 0, 0], ["F", "4c", 0.0468, 0.25, 0.1474], ["F", "8d", 0.1768, 0.0715, 0.6645]], "relaxed_in": "r²SCAN", "starting_structure": "a calculated one from the Alexandria database"}, "values": {"filled_shells": {"Rh 4d": {"electrons_per_atom": 7.0, "centre_eV": -2.31, "lower_mark_eV": -6.9, "upper_mark_eV": -0.4}, "F 2p": {"electrons_per_atom": 5.5, "centre_eV": -5.06, "lower_mark_eV": -7.1, "upper_mark_eV": -2.8}}, "shares_within_0.3_eV_of_the_valence_band_top_percent": {"Rh 4d": 70, "F 2p": 28, "the rest": 2}, "shares_within_0.3_eV_of_the_conduction_band_bottom_percent": {"Rh 4d": 72, "F 2p": 22, "the rest": 6}, "shares_of_the_highest_filled_state_percent": {"Rh 4d": 69, "F 2p": 29, "the rest": 2}, "shares_of_the_lowest_empty_state_percent": {"Rh 4d": 73, "F 2p": 20, "the rest": 6}}, "ground_state": {"method": "r²SCAN", "program": "our DFT code", "energy_above_hull_meV_per_atom": 16, "magnetic_order": "none"}, "notes_on_the_results": {"notes": ["The remaining notes are on the crystal's structure and ground state.", "The crystal lies 16 meV per atom above another structure of this formula, a measured one (COD 2310599) in space group R-3c."]}, "run_times": {"this_property": ["Our DFT code, r²SCAN single point with density of states (16 atoms, 100 k-points, 968-point k-mesh for the density of states): 19 s on 16 vCPUs (AMD EPYC)."]}}